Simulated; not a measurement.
{"formula": "La2CuTiS5", "space_group": "Cmc2_1", "property": "effective masses", "method": {"name": "r²SCAN without spin–orbit coupling or phonons, as the bare bands' conductivity masses, averaged over each edge's carriers at 300 K", "program": "The DFT code and BoltzTraP2 26.3.1", "known_error": "We have no test on magnets or on bands as narrow as its holes', whose masses depend strongly on the functional, and whose real carriers often hop as small polarons."}, "notes": ["A carrier's mass is the harmonic mean over directions.", "The distance to the next band is the least at one k-point, among the states within 0.1 eV of the edge.", "The moments are held in their order, which a real crystal may have lost at 300 K. Another order, even of nearly the same energy, can halve or double a heavy mass.", "Values are capped at 50 mₑ. A heavier mass is only rough, and the interpolation's noise can make it far too light.", "The remaining notes are on the crystal's structure and ground state.", "r²SCAN can choose the wrong magnetic order, or give one to a crystal that really has none."], "caution": "Some of these results are doubtful; see the notes after them.", "values": {"electron_mass_mₑ": 1.9, "electron_masses_by_direction_mₑ": {"along a": 1.0, "along c": 2.2, "along b": 5.7}, "electron_density_of_states_mass_mₑ": 2.1, "effective_density_of_conduction_states_at_300_K_per_cm3": 7.7e+19, "distance_to_the_next_conduction_band_of_its_spin_eV": 0.02, "hole_mass_mₑ": 3.9, "hole_masses_by_direction_mₑ": {"along a": 1.5, "along c": 11, "along b": "over 50"}, "hole_density_of_states_mass_mₑ": 8.9, "effective_density_of_valence_states_at_300_K_per_cm3": 6.7e+20, "distance_to_the_next_valence_band_of_its_spin_eV": 0.0}, "structure": {"cell": {"a": 3.908, "b": 16.566, "c": 11.48}, "sites": [["La", "4a", 0, 0.1168, 0], ["La", "4a", 0, 0.128, 0.3845], ["Cu", "4a", 0, 0.434, 0.2494], ["Ti", "4a", 0, 0.1914, 0.6823], ["S", "4a", 0, 0.0513, 0.6478], ["S", "4a", 0, 0.2922, 0.036], ["S", "4a", 0, 0.3055, 0.3294], ["S", "4a", 0, 0.3474, 0.6887], ["S", "4a", 0, 0.4983, 0.9208]], "relaxed_in": "r²SCAN", "starting_structure": "a calculated one from the Alexandria database"}, "ground_state": {"method": "r²SCAN", "program": "dft", "energy_above_hull_meV_per_atom": 14, "magnetic_order": "antiferromagnetic"}, "notes_on_the_results": {"notes": ["Holes: 1.51 mₑ along a, 11.0 along c and 84 along b, with a harmonic mean of 3.93. Their density-of-states mass, with all bands and valleys, is 8.93 mₑ. At the edge's own wavevector, the next band of its spin lies 0.02 eV lower. Among the states within 0.1 eV of the edge, that vertical distance falls to zero.", "The gap of these bands, 0.76 eV, is well under HSE06's, 1.38, but HSE06 can overstate the gaps of such compounds, so either may be the nearer.", "The magnetic cell is twice as large as the crystal's primitive cell. That folds the bands, so the next band can be the same one, brought from another wavevector.", "The remaining notes are on the crystal's structure and ground state.", "Without a U, the gap in r²SCAN of a compound with moments on an open d shell can be several times too narrow."]}, "run_times": {"this_property": ["r²SCAN single point with band energies, 9 runs (36 atoms, 60 k-points, spin-polarised): from 58 s (bands at 1 k-point) to 11 min (bands at 248 k-points) on 16 vCPUs (AMD EPYC), summing to 54 min.", "BoltzTraP2, band interpolation and Boltzmann transport (36 atoms, 18 bands, 494 irreducible k-points): 15 s on 4 vCPUs (AMD EPYC).", "Together these used 14 vCPU-hours."]}}